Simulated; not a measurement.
{"formula": "La2Pt3In4", "space_group": "Pnma", "property": "relaxed structure and formation energy", "method": {"name": "r²SCAN", "program": "our DFT code", "known_error": "On alloys and other crystals with few anions or none in our tests, it missed measured formation enthalpies by 0.05 eV per atom and volumes by 1.5% on average. Its competing phases and elements may have used any of our builds. Put on one zero, their energies agreed within 0.13 meV per atom in nine of ten, but about one magnetic run in fifty ended in another state."}, "notes": ["A learned potential took the relaxation's first steps, and DFT finished it. No distortion of lower symmetry was looked for, except any that an order of spins or orbitals brings, so the crystal may be unstable against one.", "The values with spin–orbit coupling rest on a further run, with no atom moved. All the others leave it out. In our tests on six compounds, our DFT code and VASP differed by 0.01 eV per atom on average in the coupling's effect on the formation energy.", "The hull is built from a list of measured and predicted phases of these elements, in the same method. Most of those were relaxed by a learned potential and then loosely by DFT, which in a few left the potential's cell as it was.", "In our tests the cohesive energies of 22 transition metals missed by 0.4 eV per atom on average, and a compound carries its elements' errors in proportion.", "The states at the Fermi level are averaged over about 0.1 eV.", "A label such as La1 counts that element's sites, in the structure's order.", "The formation energy is relative to double hcp La, fcc Pt and tetragonal In.", "Our list of phases has no other structure of this formula, so none was compared."], "values": {"formation_energy_eV_per_atom": -0.955, "energy_above_hull_meV_per_atom": 0, "cohesive_energy_eV_per_atom": 4.79, "band_gap_eV": 0.0, "states_at_fermi_level_per_eV_per_atom": 0.44, "unenhanced_sommerfeld_coefficient_mJ_per_K2_per_mol_of_atoms": 1.04, "density_g_per_cm3": 10.62, "volume_Å3_per_atom": 22.97, "magnetic_order": "none", "formation_energy_with_spin_orbit_eV_per_atom": -0.937, "band_gap_with_spin_orbit_eV": 0.0, "states_at_fermi_level_with_spin_orbit_per_eV_per_atom": 0.44, "dimensions_of_bonding": 3, "is_polar": false, "nearest_neighbours_Å": {"Pt–In": 2.73, "La–Pt": 2.84}, "neighbours": {"La1": "5 Pt (1 at 2.84, 2 at 3.19 and 2 at 3.21 Å) and 8 In at 3.34 to 3.42 Å", "La2": "6 Pt (2 at 3.25, 2 at 3.26 and 2 at 3.43 Å) and 10 In at 3.63 to 3.79 Å", "Pt1": "6 In at 2.77 to 2.96 Å and 3 La (1 at 2.84 and 2 at 3.26 Å)", "Pt2": "5 In at 2.73 to 2.91 Å and 4 La (2 at 3.19 and 2 at 3.25 Å)", "Pt3": "5 In at 2.75 to 2.86 Å and 4 La (2 at 3.21 and 2 at 3.43 Å)", "In1": "4 Pt (2 at 2.77, 1 at 2.82 and 1 at 2.86 Å), 4 In (2 at 3.07 and 2 at 3.25 Å) and 4 La (1 at 3.34, 2 at 3.41 and 1 at 3.68 Å)", "In2": "4 Pt (1 at 2.74, 1 at 2.77 and 2 at 2.91 Å), 3 In (2 at 3.05 and 1 at 3.37 Å) and 5 La (2 at 3.41, 1 at 3.63 and 2 at 3.71 Å) [distorted cuboctahedron]", "In3": "4 Pt (1 at 2.75, 1 at 2.79 and 2 at 2.96 Å), 3 In (2 at 3.05 and 1 at 3.37 Å) and 5 La (2 at 3.42, 2 at 3.69 and 1 at 3.71 Å) [distorted cuboctahedron]", "In4": "4 Pt (1 at 2.73, 1 at 2.78 and 2 at 2.91 Å), 4 In (2 at 2.99 and 2 at 3.07 Å) and 2 La at 3.36 and 3.68 Å"}, "lowest_mixture_of_other_formulas": [{"formula": "La3Pt4In4", "space_group": "Immm", "share_of_atoms": 0.489, "formation_energy_eV_per_atom": -1.033, "structure_is_from": "Alexandria"}, {"formula": "La2Pt3In5", "space_group": "Cmc2_1", "share_of_atoms": 0.444, "formation_energy_eV_per_atom": -0.891, "structure_is_from": "Alexandria"}, {"formula": "PtIn2", "space_group": "Fm-3m", "share_of_atoms": 0.067, "formation_energy_eV_per_atom": -0.608, "structure_is_from": "the Materials Project"}], "energy_above_that_mixture_meV_per_atom": -13}, "structure": {"cell": {"a": 21.623, "b": 4.465, "c": 8.566}, "sites": [["La", "4c", 0.1164, 0.25, 0.1262], ["La", "4c", 0.1424, 0.25, 0.6163], ["Pt", "4c", 0.2478, 0.25, 0.1191], ["Pt", "4c", 0.4145, 0.25, 0.8803], ["Pt", "4c", 0.4215, 0.25, 0.3741], ["In", "4c", 0.0029, 0.25, 0.8624], ["In", "4c", 0.2907, 0.25, 0.815], ["In", "4c", 0.2957, 0.25, 0.4213], ["In", "4c", 0.4995, 0.25, 0.116]], "relaxed_in": "r²SCAN", "before_relaxation": {"source": "a guess, made by putting other elements into another crystal's structure, and relaxing or resizing it with learned potentials", "space_group": "Pnma", "cell": {"a": 21.815, "b": 4.362, "c": 8.598}, "sites": [["La", "4c", 0.117, 0.25, 0.1264], ["La", "4c", 0.1412, 0.25, 0.6204], ["Pt", "4c", 0.2466, 0.25, 0.1222], ["Pt", "4c", 0.4149, 0.25, 0.8782], ["Pt", "4c", 0.4183, 0.25, 0.3729], ["In", "4c", 0.0027, 0.25, 0.866], ["In", "4c", 0.2914, 0.25, 0.8211], ["In", "4c", 0.2943, 0.25, 0.4222], ["In", "4c", 0.4984, 0.25, 0.1184]]}}, "notes_on_the_results": {"notes": ["The relaxed crystal is itself among the listed phases, one built by analogy with a form of La₂Pd₃In₄.", "No lower state came from starting with parallel spins."]}, "run_times": {"relaxation_and_ground_state": ["The learned potential PET-MAD, first guess at the structure, which DFT may not use (36 atoms): 10 s on 4 vCPUs (Intel Xeon).", "Our DFT code, r²SCAN single point, 5 runs (36 atoms): from 19 s (40 k-points, spin-polarised, light settings) to 34 s (18 k-points, spin-polarised) on 16 vCPUs, summing to 2.1 min.", "Our DFT code, r²SCAN relaxation, 2 runs (36 atoms): 59 s (56 k-points, 6 steps) and 59 s (120 k-points, 4 steps) on 16 vCPUs (Intel Xeon).", "Our DFT code, r²SCAN single point with band energies (36 atoms, 56 k-points, bands at 80 k-points): 1.8 min on 16 vCPUs (Intel Xeon).", "Our DFT code, r²SCAN single point with density of states (36 atoms, 30 k-points, 240-point k-mesh for the density of states): 26 s on 16 vCPUs (AMD EPYC).", "Our DFT code, r²SCAN+SOC single point with density of states (36 atoms, 30 k-points, 240-point k-mesh for the density of states): 3.7 min on 16 vCPUs (Intel Xeon).", "Together these used 2.7 vCPU-hours."]}}